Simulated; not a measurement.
{"formula": "RbMnPaSe3", "space_group": "Cmcm", "property": "magnetic ground state among collinear orders", "method": {"name": "r²SCAN+rVV10", "program": "dft", "known_error": "On compounds of Ce, Yb and the actinides in our tests, it told rightly whether a magnet has a net moment or is an antiferromagnet in 29 of 41, and gave moments to 30 of 43 that have no magnetic order. Its competing phases and elements may have used any of our builds. Put on one zero, their energies agreed within 0.13 meV per atom in nine of ten, but about one magnetic run in fifty ended in another state."}, "notes": ["The moments are spins alone, and a site's is that within a sphere whose radius is about 0.4 of its atom's shortest bond.", "A label such as Se1 counts that element's sites, in the structure's order.", "The values with spin–orbit coupling rest on a further run, with no atom moved and the spins started along c. All the others leave it out.", "Few compounds of Pa have been made, so a missing competing phase is likelier than usual.", "A partly filled 5f shell has several states in r²SCAN, and a calculation can end in one that is up to 0.1 eV per atom above the lowest, with another gap and another ranking of the magnetic orders.", "The moments on protactinium are the spins alone, without the orbital moment, which opposes the spin and is usually as large or larger. The real moments on protactinium, and their order, may be quite different, or they may vanish.", "r²SCAN+rVV10 can give a metal moments that are too large, or that the real one lacks, and can choose the wrong order."], "caution": "Some of these results are doubtful; see the notes after them.", "structure": {"cell": {"a": 4.214, "b": 14.942, "c": 10.84}, "sites": [["Rb", "4c", 0, 0.2591, 0.25], ["Mn", "4c", 0, 0.5343, 0.25], ["Pa", "4a", 0, 0, 0], ["Se", "4c", 0, 0.9397, 0.25], ["Se", "8f", 0, 0.3731, 0.5576]], "relaxed_in": "r²SCAN+rVV10", "starting_structure": "a calculated one from the Alexandria database"}, "values": {"magnetic_order": "ferrimagnetic", "kind_of_order_is_decided_in_this_method": false, "net_moment_μB_per_formula_unit": 3.0, "magnetisation_T": 0.2, "site_moments_μB": {"Mn": 3.84, "Pa": -1.04, "Se1": 0.05, "Se2": 0.03}, "spin_polarisation_at_fermi_level_percent": -100, "whole_band_gap_of_the_insulating_spin_eV": 2.11, "with_spin_orbit": {"sizes_of_spin_moments_μB": {"Mn": 3.82, "Pa": 0.93}, "net_spin_moment_μB_per_formula_unit": 3.07}, "without_it_on_the_same_k_points": {"sizes_of_spin_moments_μB": {"Mn": 3.84, "Pa": 1.04}, "net_spin_moment_μB_per_formula_unit": 3.0}, "list_of_orders": [{"order": "parallel spins on Mn with Pa opposed", "energy_meV_per_magnetic_atom": 0}, {"order": "spins opposed in none of the Mn–Mn pairs at 4.21 Å, none at 5.52 Å and all at 7.76 Å", "energy_meV_per_magnetic_atom": 0.0}, {"order": "spins opposed in none of the Mn–Mn pairs at 4.21 Å, half at 5.52 Å and all at 7.76 Å", "energy_meV_per_magnetic_atom": 40}, {"order": "spins opposed in none of the Mn–Mn pairs at 4.21 Å, half at 5.52 Å and none at 7.76 Å", "energy_meV_per_magnetic_atom": 50}, {"order": "spins opposed in all of the Mn–Mn pairs at 4.21 Å, half at 5.52 Å and half at 7.76 Å", "energy_meV_per_magnetic_atom": 102}]}, "ground_state": {"method": "r²SCAN+rVV10", "program": "dft", "energy_above_hull_meV_per_atom": 16}, "notes_on_the_results": {"notes": ["By their coarse meshes of k-points, the list's energies can be several meV off.", "The polarisation is averaged over about 0.1 eV, and is negative since it favours the minority spin.", "The magnetic order is undecided, since the lowest states are too close to rank with confidence. One of them has opposed spins and no net moment, and the values are for another. Spins are opposed in all of the Mn–Pa pairs at 3.47 Å and in none of the Mn–Mn pairs at 4.21 Å. The pairs that Se bridges at over 140° are Pa–Se–Pa at 5.42 Å (143°), all parallel.", "No state is clearly lower than this one, of those found from nine collinear starts. The list's distances and energies, per Mn or Pa atom, are from rougher runs with fewer k-points, on the structure relaxed from parallel spins. With the full k-points, and relaxed only where that promised a gain, the best other state lies 0.1 meV per Mn or Pa atom lower. That is so slight that the state that parallel spins led to is shown by convention. The list leaves out further states, from +86 up.", "It is a half-metal, with its gap in the majority spin. r²SCAN puts the filled 5f levels of protactinium too high and the empty ones too low, which can close a gap, and then makes its magnetic order and spin polarisation unreliable.", "The ground state's bands, in r²SCAN+rVV10, touch or overlap only slightly, and that functional can close a real gap."]}}